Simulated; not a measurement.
{"formula": "AgMnO4", "space_group": "P2_1/c", "property": "point defect", "of": {"defect": "interstitial H"}, "method": {"name": "r²SCAN supercell at one k-point, searched from several starting structures in PBEsol, corrected for its size, and set against HSE06's band edges", "program": "VASP 6.6.1, with our DFT code for the band edges and the permittivity, our DFT code for the search for higher spins, and pydefect 0.10.1 for the correction", "known_error": "This sort of defect wasn't checked systematically, but donors' levels deeper than 0.1 eV were 0.4 eV from measured ones on average, and anion vacancies' 0.6 eV; formation energies were 0.5 eV off for Schottky and Frenkel pairs, nearly all in halides, and a like calculation of neutral oxygen vacancies was 0.8 eV off."}, "notes": ["Charges from +1 to −1 were calculated, in a supercell of 96 atoms whose images lie 11.1 Å apart. There, at one mean-value k-point, away from Γ, VASP relaxed twelve defect structures with PBEsol, and then, with r²SCAN, the best at each charge that the defect held. A relaxation stops, often at its first step in the second functional, once it is predicted to gain under 4 meV more in the first or 8 meV in the second, and that gain is counted. One that runs out of steps may have up to 50 meV left. The size correction (after Kumagai and Oba) uses a static permittivity of 9.5 to 12.7 by axis.", "Only its likeliest places were calculated, so a lower one may have been missed. Only the nearest neighbours are listed, so longer bonds may be left out.", "The remaining notes are on the crystal's structure and ground state.", "r²SCAN puts Cu's and Ag's filled d levels too high, so such a compound's gap is typically 0.8 to 1.5 eV too narrow, and can close."], "caution": "Some of these results are doubtful; see the notes after them.", "structure": {"cell": {"a": 5.568, "b": 8.269, "c": 8.687, "beta": 126.11}, "sites": [["Ag", "4e", 0.0986, 0.0395, 0.343], ["Mn", "4e", 0.3915, 0.6884, 0.6532], ["O", "4e", 0.1973, 0.646, 0.0892], ["O", "4e", 0.23, 0.5612, 0.4826], ["O", "4e", 0.2818, 0.2264, 0.788], ["O", "4e", 0.4212, 0.6152, 0.8369]], "relaxed_in": "r²SCAN", "starting_structure": "a measured one from the Crystallography Open Database"}, "values": {"host_band_gap_eV": 1.44, "stable_charges": [1, 0], "further_charges_may_be_stable": true, "transition_levels": [{"charges": "+1/0", "above_valence_band_eV": null, "below_conduction_band_eV": null}], "formation_energy_with_fermi_level_at_valence_band_top_eV": {"+1": -0.06, "0": null}, "formation_energy_with_fermi_level_in_mid_gap_eV": 0.66, "growth_for_these_energies": {"chemical_potentials_from_elements_at_0_K_eV": {"H": -1.57}, "in_equilibrium_with": ["the phases into which the crystal would decompose, in its place", "solid H₂O from the Materials Project"]}, "unpaired_electrons": {"+1": 0, "0": 1}}, "ground_state": {"method": "r²SCAN", "program": "our DFT code", "energy_above_hull_meV_per_atom": 75, "magnetic_order": "none"}, "notes_on_the_results": {"notes": ["Aligned by the mean electrostatic potential, HSE06's valence-band top lies 0.52 eV below r²SCAN's, and its conduction-band bottom 0.21 eV above r²SCAN's, whose gap is 0.71 eV with the supercell's settings. Unless it is said below, a deep level stays put while those edges move, so its depth changes by that edge's shift.", "It isn't known whether the defect can turn negative.", "At a charge of +1, it has 1 O at 1.02 Å. At a charge of 0 the defect has the localised electron. 48% of its orbital is on one Mn, with 26% in all on three O nearby. The Mn's 4 bonds to O, of 1.60 to 1.72 Å, lengthen by between 0.00 and 0.03 Å. Farther out, one H at 2.50 Å moves most, by 0.33 Å.", "By these energies the crystal can't form from O₂ at 1000 K and 1 bar (−1.10 eV for O), so, of the growths that its competing phases allow, the one that needs the least of that gas is taken, whether or not it is the best. These energies put the crystal 68 meV per atom above its competing phases of other formulas, so it is taken as level with them, which narrows the chemical potentials' range or fixes them. From H₂ gas at 1000 K and 1 bar, whatever else that would form, H⁺ costs −0.91 eV with the Fermi level at the valence-band top.", "Where a closed shell's last filled and first empty orbitals lay close in energy and were at least partly localised, our DFT code relaxed it in r²SCAN both without spin and as a triplet. For the charge of −1, where they lay 0.01 eV apart, the triplet was then relaxed in VASP too, and there it lies 0.67 eV lower than the closed shell once the spread carriers have moved with the band edges (0.47 eV lower before), and so takes its place. No state with opposed spins and no net moment was sought.", "The following capture's numbers are only for information, and aren't settled, since the energy of one of its two charges isn't. At a charge of 0 the defect can capture a hole from the valence-band top, which frees 0.80 eV. The atoms then move, by 3.0 amu^½ Å in mass-weighted distance, and give 0.08 eV to phonons, so the emission peaks at 0.72 eV. Of that relaxation, 0.04 eV is the correction for the cell's size, mostly for the ions' polarisation beyond it. The motion and its forces are only those within the cell. They relax too little within the cell for the phonons' energy to be told from noise, but by a classical estimate the band is 0.15 eV wide at half its height at 300 K. As it came, that energy is 116 meV, for a Huang–Rhys factor of 0.7, which is only for information. The two states' parabolas cross 1.7 eV up, which is the classical barrier to capture without light. Any error in HSE06's gap passes into these energies.", "These further numbers aren't settled. A state at a charge of −1 isn't counted, since this method can't put a further, loosely held electron on the same footing as the trapped first one. If it is counted, then by r²SCAN's own states, at +1, 0 and −1, without the trapped one, (0/−1) lies 0.19 eV below the conduction-band bottom. A carrier in a wide orbital is counted from its band edge there, and moves with it from r²SCAN to HSE06. The energy of so spread an electron depends on the cell. At its one k-point, the perfect crystal's lowest empty level lies 0.05 eV above the conduction-band bottom.", "At a charge of 0 the electron is loosely trapped. In our tests such ones came out up to 1.1 eV deeper than in HSE06, so that charge's energy and levels aren't settled.", "These numbers aren't settled, and are only for information. With the Fermi level at the valence-band top, the formation energy came out at 0.74 eV at a charge of 0. A localised carrier's energy is from an orbital of the distorted cell without it, and moves with its band edge from r²SCAN to HSE06. Counted from the valence-band top, the runs put the level (+1/0) at 0.80 eV.", "Steam and hydrogen's other gaseous compounds are counted only as solids at 0 K, so in a crystal that hydrogen reduces easily the true formation energy is higher. With the Fermi level less than 0.06 eV above the valence-band top its energy is below zero, so it would form until it had pushed the Fermi level back. No growth is in equilibrium with so unstable a crystal. Its own atoms' chemical potentials are on average 0.07 eV higher than those that are used, and one element's may be many times that, which would shift the formation energies, but not the levels.", "Another form of this crystal is 5 meV per atom lower, so this one may be unstable to a distortion that this supercell can't hold."]}, "run_times": {"this_property": ["Our DFT code, r²SCAN single point (24 atoms, 36 k-points): 14 s on 4 vCPUs (Intel Xeon 6975P-C).", "Our DFT code, HSE06 single point with band energies (24 atoms, 54 k-points, bands at 2 k-points): 3.3 min on 16 vCPUs (AMD EPYC).", "Our DFT code, r²SCAN single point with band energies (24 atoms, 60 k-points, bands at 4 k-points): 20 s on 16 vCPUs (Intel Xeon).", "Our DFT code, r²SCAN DFPT Γ-point phonons, permittivity and Born charges with their ground state (24 atoms, 120 k-points, further k-points of its own for the field's response): 10 min on 16 vCPUs (Intel Xeon).", "pydefect, finite-size charge corrections, 20 runs: 2 to 5 s each on 4 vCPUs, summing to 58 s.", "Our DFT code, r²SCAN relaxation of a supercell's atoms, to compare its spins, 2 runs (97 atoms, 1 k-point): 2.7 min (3 steps) and 22 min (spin-polarised, 13 steps) on 4 vCPUs (Intel Xeon).", "Its runs, timed or not, include those on the perfect crystal, and any on an element, but not those behind its hull of competing phases."]}}